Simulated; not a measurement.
{"formula": "BaRu2Ge2", "space_group": "Fddd", "property": "surface energy and work function", "of": {"face": "(0 0 1)", "termination": "half a plane of Ru, with BaGe2 at 1.58 Å beneath it as cut"}, "method": {"name": "r²SCAN on a slab", "program": "dft", "known_error": "In our r²SCAN tests, work functions were 0.2 eV too low on average and up to 0.7 (37 faces of 16 crystals), and five elements' mean surface energies within 21% of measurement; compounds' are untested."}, "notes": ["The surface stress is rough: in our test on one face of a metal, it went from 0.8 to 1.9 N/m with the mesh and the thickness.", "The cut leaves half of one plane on each side, and a face that ends in a whole plane can have very different values.", "The slab is bare and stoichiometric. A learned potential (PET-OMat) chose its cut and starting positions, from which r²SCAN relaxed it. A reconstruction may have been missed, and no other thickness was tried."], "values": {"surface_energy_J_per_m2": 1.73, "work_function_eV": 3.3, "tensile_surface_stress_averaged_over_directions_N_per_m": 1.2, "outer_atoms_move_out_from_slab_middle_A": {"Ru": -0.16}}, "structure": {"origin_choice": 2, "cell": {"a": 6.479, "b": 10.573, "c": 12.61}, "sites": [["Ba", "8a", 0.125, 0.125, 0.125], ["Ru", "16g", 0.125, 0.125, 0.5012], ["Ge", "16f", 0.125, 0.4487, 0.125]], "relaxed_in": "r²SCAN", "starting_structure": "a calculated one from the Materials Project", "slab": {"atoms": 40, "thickness_A": 12.6, "surface_cell": {"a": 6.2, "b": 11.06, "gamma": 93.0}}}, "ground_state": {"method": "r²SCAN", "program": "dft", "energy_above_hull_meV_per_atom": 0, "magnetic_order": "none"}, "notes_on_the_results": {"notes": ["The cut breaks 11.7 Ba–Ge (3.63 Å), 11.7 Ba–Ru (3.48 to 3.60 Å), 11.7 Ru–Ge (2.40 to 2.43 Å) and 2.9 Ru–Ru (3.12 Å) bonds per nm², for the two new faces together.", "Another cut of this face gives 1.81 J/m², as the mean of its two sides."]}, "run_times": {"this_property": ["The learned potential PET-OMat, first guess at the structure, which DFT may not use (10 atoms): 7 s on 4 vCPUs (AMD EPYC).", "The learned potential PET-OMat, screening and relaxations of candidate slabs, 3 runs (at most 112 atoms): from 55 s (1 face) to 2.3 min (13 faces) on 16 vCPUs, summing to 4.2 min.", "r²SCAN relaxation in a fixed cell, 4 runs (cell with vacuum): from 45 s (30 atoms, 36 k-points, 5 steps) to 64 s (40 atoms, 24 k-points, 7 steps) on 16 vCPUs (AMD EPYC), summing to 3.5 min.", "r²SCAN single point, 8 runs: from 22 s (10 atoms, 891 k-points) to 69 s (20 atoms, 495 k-points) on 16 vCPUs (AMD EPYC), summing to 6.8 min.", "Together these used 3.9 vCPU-hours.", "These runs were for 4 cuts of its faces together."]}}